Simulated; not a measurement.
{"formula": "Zr2AuB2", "space_group": "Cmmm", "property": "optical response and colour of a metal", "method": {"name": "r²SCAN", "program": "dft", "known_error": "In our tests on 21 metals, its reflectance near 633 nm missed the measured one by 4 percentage points in the median, but by 19 to 28 in copper, TiN and AuAl₂, and in an earlier test by 38 in VN."}, "notes": ["The spectrum is that of independent particles, without local fields or spin–orbit coupling. The free electrons' damping isn't calculated, but taken as 0.1 eV. The transitions between bands are smeared by 0.1 eV, and their lifetimes, which would smooth peaks and dips, are left out.", "A reflectance is a flat surface's at normal incidence, and the colour is that of its mirror reflection in daylight. They and ε are means over polarisations. The film is free-standing and has that mean ε, and the sunlight is AM1.5G. The sphere is far smaller than the wavelength, and a value for a range is a mean over photon energy. The dip is the lowest clear local minimum from 390 to 750 nm, and its place is only rough.", "r²SCAN puts the filled d bands of Au too high, so any transitions from them begin too low, in a true metal by some tenths of an eV.", "The lowest plasmon is taken as the first energy at which ε₁ rises through zero with an ε₂ under 2, or under 5 if that zero is sharp. The strongest peak of energy loss can lie far higher. Over 8 eV ε₁ often grazes zero, so the plasmon can be many eV wide, and another zero could have counted. Its energy hasn't been tested against measurement."], "values": {"unscreened_plasma_energy_of_free_electrons_eV": 5.4, "least_unscreened_plasma_energy_over_polarisations_eV": 4.27, "polarisation_of_plasmon_and_onset": "along a", "lowest_plasmon_eV": 17.22, "interband_onset_eV": null, "reflectance_percent": {"450 nm": 43, "550 nm": 40, "633 nm": 43, "650 nm": 44}, "permittivity_at_633_nm": {"ε1": 2.1, "ε2": 11}, "dip_in_reflectance": {"wavelength_nm": 570, "reflectance_percent": 39}, "interband_ε2": {"0.5 eV": 29, "0.75 eV": 25, "1 eV": 22, "1.25 eV": 17, "1.5 eV": 13, "2 eV": 11, "3 eV": 13, "5 eV": 8.3}, "colour_CIELAB": {"L*": 70, "a*": 1, "b*": -3, "C*": 3}, "sunlight_absorbed_by_an_opaque_piece_percent": 45, "daylight_through_a_10_nm_film_percent": 35, "width_of_hyperbolic_range_eV": 0.0, "absorption_of_a_small_sphere_in_water_um2_per_um3": {"400 to 700 nm": 16, "700 to 1350 nm": 7.7}, "mean_interband_ε2_from_800_to_2500_nm": 21}, "structure": {"cell": {"a": 3.137, "b": 13.391, "c": 3.402}, "sites": [["Zr", "4i", 0, 0.1441, 0], ["Au", "2c", 0.5, 0, 0.5], ["B", "4j", 0, 0.2767, 0.5]], "relaxed_in": "r²SCAN", "starting_structure": "a calculated one from the Open Quantum Materials Database"}, "ground_state": {"method": "r²SCAN", "program": "dft", "energy_above_hull_meV_per_atom": 61, "magnetic_order": "none"}, "notes_on_the_results": {"notes": ["The free electrons' plasma energy is 5.40 eV (6.0 along a, 4.3 along b and 5.8 along c). The plasmon is given for light polarised along a, where the crystal conducts best. That polarisation's ε₁ first rises through zero at 1.76 eV, but with an ε₂ of 14 that is too damped to count as a plasmon. The lowest zero that is sharp, or has little loss, is the plasmon at 17.22 eV.", "Up to 8 eV, the mean ε₂ of the transitions between bands has local peaks of 14 at 2.8 eV and 11 at 5.7 eV. For light polarised along a, the ε₂ of the transitions between bands is already over 1 at 0.3 eV, the lowest energy that is looked at, so no onset is given. A clear window, in which it stays under 1 just above the plasmon, is looked for only where the plasmon lies under 5 eV.", "At 633 nm, by axis, ε is 2.0 + 14i along a, 5.5 + 13i along b and −1.3 + 7.2i along c. Depending on the polarisation, it reflects 45% along a, 42% along b and 41% along c, a contrast of 4 points.", "Between 0.5 and 5 eV, a small sphere of it in water absorbs with its most prominent peak at 1.93 eV, where its cross-section for each volume is 17 μm² per μm³ and ε is −1.9 + 7.3i for the polarisation that absorbs most. By 5 eV that cross-section has risen further, to 44. The sphere's plasmon needs ε₁ near −3.5 and a small ε₂.", "From 3.57 eV to 5.27 eV, ε₁ is negative for one polarisation and positive for another, and that is the widest of several such stretches. But to count as hyperbolic it has to be larger in size than ε₂ in both, and no such range is 0.05 eV wide. Within that stretch it comes nearest at 3.82 eV, where ε is −4.0 + 15i along a, 3.5 + 13i along b and 1.5 + 11i along c."]}, "run_times": {"this_property": ["r²SCAN single point with independent-particle optics (5 atoms, 1,080 k-points, 540-point k-mesh for the optics, 59 bands, k·p interpolation between the k-points): 30 s on 4 vCPUs (AMD EPYC)."]}}